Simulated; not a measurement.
{"formula": "Hf2Fe2Al", "space_group": "Immm", "property": "electric field gradients and quadrupole couplings", "method": {"name": "r²SCAN", "program": "dft", "known_error": "In our tests on 74 crystals, none a known magnet or with a U, 83 quadrupole couplings lay typically 10% from the measured ones, but small ones can be far off, and in four salts with nearly degenerate d orbitals Fe's Mössbauer splittings were mostly 1.6 to 3 times too large."}, "notes": ["The gradients are for atoms at rest. Vzz is the tensor's principal value of largest size. A coupling is the size of eQVzz/h, for the isotope's tabulated quadrupole moment Q (Stone, IAEA, INDC(NDS)-0833, 2021).", "Spin–orbit coupling is left out, which can move the gradients at and beside Hf. In our tests it moved some heavy elements' by next to nothing, and Bi's in Bi₂Se₃ by over half.", "The remaining notes are on the crystal's structure and ground state.", "r²SCAN puts the magnetic metals Cr, Fe and Co too low in energy beside many of their compounds, so one that has been made can seem unstable, most of all where that element is among its competing phases.", "r²SCAN can give a metal moments that are too large, or that the real one lacks, and can choose the wrong order."], "caution": "Some of these results are doubtful; see the notes after them.", "values": {"sites": {"Hf": {"Vzz_1e21_V_per_m2": -11.8, "asymmetry": 0.25, "isotope": "177Hf", "quadrupole_coupling_size_MHz": 964, "highest_NQR_line_MHz": 205}, "Fe": {"Vzz_1e21_V_per_m2": -3.46, "asymmetry": 0.2}, "Al": {"Vzz_1e21_V_per_m2": 3.75, "asymmetry": 0.4, "Vzz_axis": "along c", "isotope": "27Al", "quadrupole_coupling_size_MHz": 13.3, "highest_NQR_line_MHz": 3.87}}}, "structure": {"cell": {"a": 4.011, "b": 5.2, "c": 7.784}, "sites": [["Hf", "4i", 0, 0, 0.2979], ["Fe", "4g", 0, 0.2843, 0], ["Al", "2b", 0, 0.5, 0.5]], "relaxed_in": "r²SCAN", "starting_structure": "a calculated one from the Alexandria database"}, "ground_state": {"method": "r²SCAN", "program": "dft", "energy_above_hull_meV_per_atom": 148, "magnetic_order": "antiferromagnetic"}, "notes_on_the_results": {"notes": ["By Löwdin's projections, Al's p orbital along the axis of Vzz holds 0.82 electrons, and the two across it 0.93 each on average. These counts move charge from anions to cations, so they compare only between sites with like neighbours, and to about 0.03 electron. In our tests an imbalance of under 0.2 electron followed the gradient poorly.", "At Hf and Fe, a coarser mesh of k-points may change the gradient by up to a quarter, or by 0.04 × 10²¹ V/m² where it is small.", "The gradients are those of the magnetic state, whose order, uneven filling of the orbitals or slight distortion can give a site a gradient or an asymmetry that the structure's symmetry forbids. Where it makes a site's atoms differ, the largest is given. Vzz runs from +2.79 to +3.75 at Al and from −11.8 to −11.4 at Hf. An NQR line leaves out the hyperfine field of that order, which would split it.", "The remaining notes are on the crystal's structure and ground state.", "In its magnetic order, a distortion strains the crystal by up to 0.2% and shifts atoms by up to 0.03 Å, which is averaged out in the structure that is given."]}, "run_times": {"this_property": ["r²SCAN single point with electric field gradients, 2 runs (20 atoms, spin-polarised): 42 s (288 k-points) and 3.3 min (648 k-points) on 16 vCPUs.", "r²SCAN single point (20 atoms, 360 k-points, spin-polarised): 2.8 min on 16 vCPUs (Intel Xeon).", "Together these used 1.8 vCPU-hours."]}}